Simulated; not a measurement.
{"formula": "Y2Ag2Sn", "space_group": "P4/mbm", "property": "plasma frequency and Fermi velocity", "method": {"name": "r²SCAN", "program": "The DFT code and BoltzTraP2 26.3.1", "known_error": "In our tests on 28 metals, its plasma frequencies missed the measured ones by 13% in the median and were mostly too high, most of all in the magnets Fe and FeSn, at 1.7 and 2.6 times the measured."}, "notes": ["BoltzTraP2 interpolated the bands from 236 irreducible k-points. The sums over the Fermi surface are at 300 K, without spin–orbit coupling. The plasma frequency is Drude's, unscreened. All electrons are taken to have one mean free path λ, which isn't calculated. Correlations that make electrons heavier are left out."], "structure": {"cell": {"a": 7.782, "c": 3.922}, "sites": [["Y", "4g", 0.1719, 0.6719, 0], ["Ag", "4h", 0.3744, 0.8744, 0.5], ["Sn", "2b", 0, 0, 0.5]], "relaxed_in": "r²SCAN", "starting_structure": "a calculated one from the Alexandria database"}, "values": {"plasma_frequency_eV": 3.85, "rms_fermi_velocity_1e5_m_per_s": 5.32, "resistivity_times_mean_free_path_1e-16_ohm_m2": 19.5, "lowest_plasma_frequency_eV": 2.64, "highest_plasma_frequency_eV": 5.52, "resistivity_times_mean_free_path_along_best_axis_1e-16_ohm_m2": 9.91, "resistivity_times_mean_free_path_along_worst_axis_1e-16_ohm_m2": 38.0}, "ground_state": {"method": "r²SCAN", "program": "dft", "energy_above_hull_meV_per_atom": 88, "magnetic_order": "none"}, "notes_on_the_results": {"notes": ["The plasma frequency is 2.64 eV in the ab plane and 5.52 along c, with a root mean square of 3.85. On their own k-mesh, these sums have 0.48 states per eV and atom at the Fermi level.", "The resistivity times λ is 38.0 × 10⁻¹⁶ Ω m² in the ab plane and 9.91 along c, with a harmonic mean of 19.5."]}, "run_times": {"this_property": ["r²SCAN single point with band energies (10 atoms, 180 k-points, bands at 42 k-points): 27 s on 4 vCPUs (Intel Xeon).", "r²SCAN single point with band energies, 4 runs (10 atoms, 180 k-points): from 10 s (bands at 236 k-points) to 16 s (bands at 320 k-points) on 16 vCPUs (AMD EPYC), summing to 54 s.", "BoltzTraP2, band interpolation and Boltzmann transport, 3 runs (10 atoms, 8 bands): from 3 s (42 irreducible k-points) to 7 s (236 irreducible k-points) on 4 vCPUs (AMD EPYC), summing to 15 s.", "Together these used 17 vCPU-minutes."]}}